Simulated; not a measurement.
{"formula": "TlYIn2I6", "space_group": "R3", "property": "relaxed structure and formation energy", "method": {"name": "r²SCAN+rVV10", "program": "our DFT code"}, "notes": ["A learned potential took the relaxation's first steps, and DFT finished it. No distortion of lower symmetry was looked for, except any that an order of spins or orbitals brings, so the crystal may be unstable against one.", "The values with spin–orbit coupling rest on a further run, with no atom moved. All the others leave it out. In our tests on six compounds, our DFT code and VASP differed by 0.01 eV per atom on average in the coupling's effect on the formation energy.", "The hull is built from a list of measured and predicted phases of these elements, in the same method. Most of those were relaxed by a learned potential and then loosely by DFT, which in a few left the potential's cell as it was.", "In our tests the cohesive energies of 22 transition metals missed by 0.4 eV per atom on average, and a compound carries its elements' errors in proportion.", "Without spin–orbit coupling, which lowers free atoms of Tl, Pb, Bi and Po, the cohesive energy is too high.", "A label such as In1 counts that element's sites, in the structure's order.", "Our list of phases has no other structure of this formula, so none was compared.", "The gap of a halide in r²SCAN+rVV10 is typically 25 to 35% too narrow, by our tests.", "With spin–orbit coupling a gap in r²SCAN+rVV10 is usually too narrow, so it needn't be nearer the real one than the gap without."], "caution": "Some of these results are doubtful; see the notes after them.", "values": {"formation_energy_eV_per_atom": -0.945, "energy_above_hull_meV_per_atom": 64, "cohesive_energy_eV_per_atom": 3.02, "band_gap_eV": 2.67, "gap_is_direct": false, "least_direct_gap_eV": 2.8, "density_g_per_cm3": 4.82, "volume_Å3_per_atom": 44.25, "magnetic_order": "none", "formation_energy_with_spin_orbit_eV_per_atom": -0.913, "band_gap_with_spin_orbit_eV": 2.47, "least_direct_gap_with_spin_orbit_eV": 2.59, "dimensions_of_bonding": 3, "is_polar": true, "nearest_neighbours_Å": {"Y–I": 3.01, "Tl–I": 3.38, "In–I": 3.43}, "neighbours": {"Tl": "6 I (3 at 3.38 and 3 at 3.49 Å) [TlI₆ octahedron, angles 81 to 106°]", "Y": "6 I (3 at 3.01 and 3 at 3.05 Å) [YI₆ octahedron, angles 86 to 95°]", "In1": "6 I (3 at 3.44 and 3 at 3.48 Å)", "In2": "6 I (3 at 3.43 and 3 at 3.48 Å) [InI₆ octahedron, angles 73 to 104°]", "I1": "1 Y at 3.01 Å, 2 In at 3.48 Å and 1 Tl at 3.49 Å", "I2": "1 Y at 3.05 Å, 1 Tl at 3.38 Å and 2 In at 3.43 and 3.44 Å"}, "lowest_mixture_of_other_formulas": [{"formula": "InI", "space_group": "Cmcm", "share_of_atoms": 0.4, "formation_energy_eV_per_atom": -0.522, "structure_is_from": "the Materials Project"}, {"formula": "Tl2YI5", "space_group": "Pnma", "share_of_atoms": 0.4, "formation_energy_eV_per_atom": -1.189, "structure_is_from": "Alexandria"}, {"formula": "YI3", "space_group": "R-3", "share_of_atoms": 0.2, "formation_energy_eV_per_atom": -1.624, "structure_is_from": "the Materials Project"}], "energy_above_that_mixture_meV_per_atom": 64}, "structure": {"cell": {"a": 8.585, "c": 20.799}, "sites": [["Tl", "3a", 0, 0, 0], ["Y", "3a", 0, 0, 0.4867], ["In", "3a", 0, 0, 0.278], ["In", "3a", 0, 0, 0.7985], ["I", "9b", 0.0188, 0.3992, 0.2324], ["I", "9b", 0.054, 0.6673, 0.0633]], "relaxed_in": "r²SCAN+rVV10", "before_relaxation": {"source": "a calculated one from the Alexandria database", "space_group": "R3", "cell": {"a": 8.567, "c": 22.462}, "sites": [["Tl", "3a", 0, 0, 0], ["Y", "3a", 0, 0, 0.4922], ["In", "3a", 0, 0, 0.2973], ["In", "3a", 0, 0, 0.8069], ["I", "9b", 0.0207, 0.3887, 0.2326], ["I", "9b", 0.0553, 0.676, 0.0745]]}}, "notes_on_the_results": {"notes": ["The crystal's relaxation moved far from the starting structure.", "Through its 6 I, Tl shares a face with 1 In, edges with 3 In, and corners with 6 Y and 3 In. Through its 6 I, Y shares a face with 1 In, edges with 3 In, and corners with 6 Tl and 3 In. Through its 6 I, In1 shares a face with 1 Y, edges with 3 Tl, and corners with 3 Y and 6 In (In–I–In 113 to 133°). Through its 6 I, In2 shares a face with 1 Tl, edges with 3 Y, and corners with 3 Tl and 6 In (In–I–In 113 to 133°).", "The formation energy is relative to hcp Tl, hcp Y (ferromagnetic in r²SCAN+rVV10, unlike the real metal; the moments lower that metal by about 40 meV per Y atom), fcc In and solid I₂.", "No moments survive from a start with parallel spins.", "The band gap is indirect, from Γ to the zone-boundary point k = (0.5, 0, 0.5). The least direct gap lies at the zone-boundary point k = (0.5, 0, 0.5). Here k is in the reciprocal axes of the conventional cell."], "on_the_method": {"known_error": "On compounds with a large volume per atom in our tests, it missed measured formation enthalpies by 0.06 eV per atom and volumes by 1.7% on average. Its competing phases and elements may have used any of our builds. Put on one zero, their energies agreed within 0.13 meV per atom in nine of ten, but about one magnetic run in fifty ended in another state."}}, "run_times": {"relaxation_and_ground_state": ["The learned potential PET-MAD, first guess at the structure, which DFT may not use (10 atoms): 10 s on 4 vCPUs (AMD EPYC).", "Our DFT code, r²SCAN+rVV10 single point, 2 runs (10 atoms): 8 s (16 k-points) and 14 s (25 k-points, spin-polarised) on 4 vCPUs (Intel Xeon).", "Our DFT code, r²SCAN+rVV10 relaxation, 3 runs (10 atoms): from 6 s (98 k-points, 2 steps) to 13 s (25 k-points, 8 steps) on 16 vCPUs, summing to 28 s.", "Our DFT code, r²SCAN+rVV10 single point with band energies (10 atoms, 3×3×3 k-mesh, bands at 44 k-points): 15 s on 16 vCPUs (Intel Xeon).", "Our DFT code, r²SCAN+rVV10 single point with band energies (10 atoms, 3×3×3 k-mesh, bands at 26 k-points): 27 s on 4 vCPUs (Intel Xeon).", "Our DFT code, r²SCAN+rVV10+SOC single point with band energies, 2 runs (10 atoms, 16 k-points): 10 s (with a search for the band edges over many further k-points) and 18 s (bands at 9 k-points) on 16 vCPUs.", "Together these used 23 vCPU-minutes."]}}